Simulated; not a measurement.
{"step": "WOI2* → WI2* + O*", "face": "W(110)", "about": "Part of a network of reactions for the thermal atomic layer deposition of W on itself. The slab was cut from the crystal at rev-vdW-DF2's lattice (a = 3.172 Å), and is 6.7 Å thick, with its lowest 50% of atoms held. In rev-vdW-DF2's tests of this slab with Cl, CO and an adatom, a finer k-mesh than the energies' moved an energy of adsorption by up to 0.04 eV (2.1%), a wider cell (where the site was the same) by 0.010 eV (0.5%), and more held layers by 0.02 eV (0.8%), where the percentages are of those energies' mean size.", "method": "Plane-wave PAW DFT in our DFT code. rev-vdW-DF2 made the structures and vibrations, from starts that learned potentials proposed, and r²SCAN+rVV10, optB88-vdW and RPBE are single points on those structures. optB88-vdW is close kin to rev-vdW-DF2, so their agreement shows little, and RPBE has no dispersion, so it binds large fragments too weakly. A star marks what is adsorbed. Each fragment is alone in its cell on a clean face, where a film that grows is crowded and rough. Energies are electronic, with no zero-point energy unless they say so. The slab is W64, with its lowest 32 atoms held, in a cell of 1.14 nm² by 25 Å, with a dipole correction. Its k-mesh is 3×3 for structures and 3×3 for energies, which are extrapolated from a Gaussian smearing of 0.2 eV. Each energy had a search for lower electronic states. rev-vdW-DF2's also tested for a magnet, and the other methods have spin only where it found one. Wavenumbers are with the slab held still, so by the reduced mass the stretch of a bond to one of its atoms is too low, by up to about half where that atom is much the lighter. Reactants and products are each at their lowest found, and apart, from runs that aren't among those timed here. Atoms count as bonded within 1.22 times the sum of their covalent radii plus 0.1 Å, and hollows of different stacking aren't told apart.", "search": "The learned potential PET-MAD began 18 scans and 40 guesses with the bonds half made, and refined the lowest, which it also tried at 24 other places. Another learned potential climbed from 32 copies of the lowest tops. DFT tried 3 of the lowest paths, and a lower one may exist. Moves between sites and conformers are taken to be faster than the step. One calculator jumped between all these structures, which is the likely cause of any warning on its trajectory's energy.", "known_errors": ["Against 15 barriers of small molecules on Ru, Rh, Ir and NiAl, derived from measurements (three are those of functionals that match molecular beams, one of them RPBE), the mean absolute error was 0.41 eV (46% of the mean size) in rev-vdW-DF2, 0.50 (55%) in r²SCAN+rVV10, 0.35 (39%) in optB88-vdW and 0.16 (18%) in RPBE. On average rev-vdW-DF2 put the 7 from the gas 0.56 eV (77%) too low, the 5 splittings on the surface 0.29 eV (31%) too low and the 3 recombinations 0.28 eV (22%) too high. In rev-vdW-DF2, 29 differences between them of over 0.2 eV (0.87 on average) were 58% off, and 86% had the right sign. So rev-vdW-DF2 missed our pass mark (0.2 eV and 25%, with differences under 50% off and 85% right in sign). RPBE met it. Trends between faces are barely tested. No measured case had a halogen, a precursor or a large ligand, or was on Mo or a silicide.", "In all 26 whole reactions that were checked against tabulated enthalpies (of metal halides, carbonyls and RuO₄), all four methods put the way from the gaseous precursor to the film too far uphill, by a mean 1.6 to 1.9 eV a molecule (47% to 57% of the mean size). Their spread doesn't show this error, and how it's shared among the steps is unknown.", "A random 162 steps were searched again on PET-MAD alone, about three times as hard and from another seed. In rev-vdW-DF2 its top was over 0.1 eV lower (about 14% of a typical barrier) in 24, and that much higher in 11. Only 10 of the lower ones were converged saddles that lead to the products, and those were at most 0.5 eV lower.", "As a test of the program alone, VASP made r²SCAN+rVV10 single points on the same structures for 1099 steps of smaller fragments without spin. Its barriers differed from our DFT code's by a mean 0.004 eV (0.6% of their mean size), and by at most 0.03."], "outcome": "The top is a saddle that was converged on DFT's forces, with a negative curvature along its mode. DFT relaxations from its two sides gave the structures before and after it. Those could stop at 0.05 eV/Å, so either may be a shelf and no true minimum.", "top_above_the_reactants_eV": {"rev-vdW-DF2": 0.76, "r²SCAN+rVV10": 0.66, "optB88-vdW": 0.72, "RPBE": 0.66, "range": "0.10 eV, 14% of their mean size (0.10 eV without RPBE)"}, "reaction_energy_eV": {"rev-vdW-DF2": -0.65, "r²SCAN+rVV10": -0.83, "optB88-vdW": -0.57, "RPBE": -0.49, "range": "0.34 eV, 54% of their mean size (0.26 eV without RPBE)", "signs": "agree"}, "rates": {"about": "By transition-state theory, at kT/h over the highest in free energy of the top and the two sides, with no tunnelling, diffusion or count of equivalent paths. Where two fragments meet, a constant is per site, and is to be multiplied by both coverages. The adsorbate's atoms vibrate harmonically on a rigid slab, with imaginary modes and those under 50 cm⁻¹ raised to that, which understates the entropy of what is loosely bound.", "°C": [200, 300, 400], "forward": {"rev-vdW-DF2_zero_point_change_to_the_top_eV": -0.01, "rev-vdW-DF2_prefactor_over_the_top_at_300_°C_per_s": "8.3e+11", "log10_rate_constant_per_s": {"rev-vdW-DF2": [3.9, 5.3, 6.3], "r²SCAN+rVV10": [4.9, 6.2, 7.0], "optB88-vdW": [4.3, 5.6, 6.6], "RPBE": [5.0, 6.2, 7.1], "range": [1.1, 0.9, 0.8], "range_without_RPBE": [1.0, 0.9, 0.7]}}, "backward": {"rev-vdW-DF2_zero_point_change_to_the_top_eV": 0.0, "rev-vdW-DF2_prefactor_over_the_top_at_300_°C_per_s": "1.2e+12", "log10_rate_constant_per_s": {"rev-vdW-DF2": [-2.9, -0.3, 1.6], "r²SCAN+rVV10": [-3.8, -1.1, 0.9], "optB88-vdW": [-1.7, 0.7, 2.4], "RPBE": [-0.1, 2.0, 3.5], "range": [3.7, 3.1, 2.6], "range_without_RPBE": [2.1, 1.8, 1.5]}}}, "in_rev-vdW-DF2": {"apart": {"WOI2*": "W to 4 W; I to 2 W; I to 3 W; O to 1 W", "WI2*": "W to 4 W; I to 3 W (×2)", "O*": "O to 3 W"}, "along_the_path": {"before": {"eV_against_the_top_on_the_structures_mesh": -0.03, "parting_W1–O4_Å": 2.16, "bonded": "W to 4 W; I to 2 W; O to 3 W"}, "top": {"eV_against_the_top_on_the_structures_mesh": 0.0, "parting_W1–O4_Å": 2.37, "bonded": "W to 3 W; I to 2 W; O to 3 W"}, "after": {"eV_against_the_top_on_the_structures_mesh": -0.99, "parting_W1–O4_Å": 3.46, "bonded": "W to 4 W; I to 3 W; O to 3 W"}}, "at_the_top": {"bonds_to_the_slab_Å": {"W1–W(s)": [2.46, 2.53, 2.95], "I2–W(s)": [2.89, 2.9], "O4–W(s)": [2.09, 2.1, 2.16]}, "own_bonds_Å": {"W1–I2": 2.74, "W1–I3": 2.68, "W1–O4": 2.37}, "bader_charge_e": -1.31, "bader_charges_e": {"W1": 0.58, "I2": -0.33, "I3": -0.42, "O4": -1.14}, "work_function_eV": {"clean": 5.02, "with_it": 5.14}, "d_band_centre_of_the_bonded_atoms_when_clean_eV": 0.0, "largest_move_of_a_slab_atom_Å": 0.13, "wavenumbers_cm-1": "24i 20 40 61 97 108 127 150 203 315 341 445", "structure_Å": "W1 0.00 0.00 1.98; I2 0.78 -2.56 2.59; I3 0.45 1.31 4.28; O4 -1.11 1.98 1.33; W(s) -0.64 -2.18 0.09; W(s) -1.59 0.32 0.03; W(s) 1.36 0.37 -0.04; W(s) 2.20 -2.26 0.07; W(s) -2.48 2.96 0.06; W(s) 0.32 2.88 0.10"}}, "notes": ["Past the top further bonds part, to give WI* + I* + O*, so the path doesn't end at the equation's products, and any backward rate follows only from detailed balance."], "doubts": ["Some of these results are doubtful; see the notes after them."], "notes_on_the_results": {"doubts": ["WI2* is 0.16 eV higher in rev-vdW-DF2 in the lowest pose found with no bond past the usual limit."]}, "run_times": ["a search for a fragment's poses with the learned potential PET-MAD (68 atoms): 323 s on 16 vCPUs (AMD EPYC).", "a search for a step's saddles with the learned potential PET-MAD (68 atoms): 939 s on 16 vCPUs (Intel Xeon).", "rev-vdW-DF2 search for a saddle and its ends in our DFT code, with the learned potential PET-MAD choosing the steps, 2 runs (68 atoms): 1,001 to 4,365 s each on 16 vCPUs (AMD EPYC, Intel Xeon).", "rev-vdW-DF2 relaxation of a slab in our DFT code (64 atoms): 78 s on 16 vCPUs (Intel Xeon).", "rev-vdW-DF2 single point on a slab in our DFT code, with a search for lower electronic states, 3 runs (64 to 68 atoms): 122 to 576 s each on 16 vCPUs (AMD EPYC, Intel Xeon).", "r²SCAN+rVV10 single point on a slab in our DFT code, with a search for lower electronic states, 2 runs (64 to 68 atoms): 134 to 151 s each on 16 vCPUs (AMD EPYC).", "optB88-vdW single point on a slab in our DFT code, with a search for lower electronic states, 2 runs (64 to 68 atoms): 45 to 58 s each on 16 vCPUs (AMD EPYC).", "RPBE single point on a slab in our DFT code, with a search for lower electronic states, 2 runs (64 to 68 atoms): 29 to 68 s each on 16 vCPUs (AMD EPYC).", "searches for saddles and their ends with a learned potential, and not DFT (68 atoms): 18 s on one shared H100.", "rev-vdW-DF2 force constants of an adsorbate by finite differences in our DFT code (68 atoms): 862 s on 16 vCPUs (Intel Xeon)."]}